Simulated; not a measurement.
{"formula": "YMgGaSn", "space_group": "Pmmm", "property": "Bader charges", "method": {"name": "r²SCAN, with Bader's analysis of the density", "program": "our DFT code", "known_error": "In our tests on over 100 crystals, our DFT code's and VASP's mean charges of an element differed by 0.01 e in the median, and by about 0.3 e at most, in perchlorates, where our DFT code's match a calculation with all the electrons."}, "notes": ["A Bader charge is not an oxidation state: in a salt it's usually smaller, and in an alloy it also counts how the atoms share the space.", "Our own script averages the atoms' charges, and gives any maximum of the density on a bond between two like atoms of a non-metal or metalloid to those atoms.", "Electrons between the atoms, as in an electride, count as an atom's unless the density has a maximum there.", "The values leave out spin–orbit coupling."], "structure": {"cell": {"a": 4.289, "b": 4.511, "c": 4.635}, "sites": [["Y", "1a", 0, 0, 0], ["Mg", "1g", 0, 0.5, 0.5], ["Ga", "1f", 0.5, 0.5, 0], ["Sn", "1d", 0.5, 0, 0.5]], "relaxed_in": "r²SCAN", "starting_structure": "a calculated one from the Alexandria database"}, "values": {"mean_charges_e": {"Y": 1.43, "Mg": 1.39, "Ga": -1.21, "Sn": -1.61}, "mean_basin_volumes_Å3": {"Y": 17.1, "Mg": 8.0, "Ga": 28.6, "Sn": 36.0}}, "ground_state": {"method": "r²SCAN", "program": "our DFT code", "energy_above_hull_meV_per_atom": 94, "magnetic_order": "none"}, "run_times": {"this_property": ["Our DFT code, r²SCAN single point with Bader charges (4 atoms, 2,376 k-points): 30 s on 4 vCPUs (AMD EPYC)."]}}